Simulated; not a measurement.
{"material": "RuAl(110) on Sc-ended ScB₂(11−21) (aluminium diboride structure)", "family": "metal films on borides", "design": {"metal": "RuAl(110)", "substrate": "ScB2(11-21):Sc"}, "interface": "RuAl(110) on Sc-ended ScB₂(11−21) (aluminium diboride structure)", "metal_structure": "caesium chloride", "model": "A clean film on a clean face, at 0 K. It is strained to a common cell with at least six of its atoms to a layer, and never to a smaller one or a multiple of that, even where the two lattices match, so it usually meets the face at many different sites. The work of adhesion is the work to part them, or twice the metal's surface energy if that is less. The contact angle follows from it by the Young–Dupré equation.", "method": "r²SCAN+rVV10 with PAW at 450 eV, in the DFT code. The learned potential PET-MAD searched for the face's reconstruction and the film's placing, and DFT relaxed the lowest that it found, with the ceramic's lower half held and the film's outer layers rigid. There is no dipole correction. Each material's crystal and surface energy, and an insulator's band edges, were calculated once beforehand, and aren't among this design's timed runs.", "check_against_measurements": {"summary": "The work of adhesion was compared with published wetting, mostly read at second hand (Samsonov 1973, Passerone 2006 and 2007, and others). Nearly all is of liquid drops, whose works were divided by 0.78, the median ratio of the liquids' measured tensions to the calculated surface energies. On 18 pairs, changes were 1.21 J/m² off, against 1.36 for predicting none. All 18 were calculated to wet fully, though 13 were measured at over 90°, perhaps on oxidised faces. Each value is then twice the metal's surface energy, whatever the substrate. With one disputed pair, Cu on TiB₂, the method is no better than predicting no change. The height is unchecked. Those pairs are all on TiB₂, ZrB₂ and HfB₂, so the other borides are unchecked, as are films of Sb, Bi and compounds.", "properties": {"work of adhesion": {"bar": "missed, with an error in a change of 1.21 J/m² where at most 0.45 was allowed, and 55% of signs right where 80% were needed", "least_change_taken_as_resolved": "1.3 J/m²"}}}, "warnings": ["This face's ending names its highest atoms, or an ionic crystal's highest cation, which needn't make up its whole outer plane.", "The film is perfectly ordered, and none of its elements is let gather at a face. Its contact angle is only formal."], "work_of_adhesion_J_per_m2": 2.89, "work_to_part_J_per_m2": 2.89, "work_to_part_before_sides_relax_J_per_m2": 4.32, "work_to_part_by_PET_MAD_J_per_m2": 2.42, "given_back_as_sides_relax_J_per_m2": {"film": 1.23, "ceramic": 0.2}, "contact_angle_degrees": 86, "metal_surface_energy_J_per_m2": 2.7, "ceramic_surface_energy_mean_of_both_faces_J_per_m2": 3.21, "first_layer_above_highest_ceramic_atom_angstrom": 1.91, "first_layer_to_nearest_ceramic_atom": {"Al–B": {"least_angstrom": 2.73, "mean_angstrom": 3.24, "film_atoms": 5, "film_atoms_near_the_least": 2, "near_means_within_angstrom": 0.35}, "Al–Sc": {"least_angstrom": 2.5, "mean_angstrom": 2.68, "film_atoms": 5, "film_atoms_near_the_least": 4, "near_means_within_angstrom": 0.35}, "Ru–B": {"least_angstrom": 2.16, "mean_angstrom": 2.47, "film_atoms": 5, "film_atoms_near_the_least": 3, "near_means_within_angstrom": 0.35}, "Ru–Sc": {"least_angstrom": 2.61, "mean_angstrom": 2.78, "film_atoms": 5, "film_atoms_near_the_least": 5, "near_means_within_angstrom": 0.35}}, "in_the_top_angstrom_of_a_cell_of_the_bare_face": "1 Sc and 2 B", "area_angstrom2": 62.8, "film_principal_strains": [0.0672, -0.0605], "angle_as_laid_between_film_shortest_in_plane_bond_and_face_shortest_repeat_degrees": 10.0, "k_mesh": [5, 2, 1], "crystals": ["ScB₂ is indexed in P6/mmm, with a = 3.139 Å, c = 3.518 Å, as DFT relaxed it. It started from the Crystallography Open Database's entry 1510831, which PET-MAD relaxed first.", "RuAl is indexed in Pm-3m, with a = 2.977 Å, as DFT relaxed it. It started from the Crystallography Open Database's entry 1527371, which PET-MAD relaxed first."], "structure_relaxed_by_PET_MAD": {"cell_angstrom": [[-3.136, 4.443, 0.0], [-7.874, -8.885, 0.0], [0.0, 0.0, 26.802]], "elements": ["B", "B", "B", "B", "B", "B", "Sc", "Sc", "Sc", "B", "B", "B", "B", "B", "B", "Sc", "Sc", "Sc", "B", "B", "B", "B", "B", "B", "Sc", "Sc", "Sc", "B", "B", "B", "B", "B", "B", "Sc", "Sc", "Sc", "B", "B", "B", "B", "B", "B", "Sc", "Sc", "Sc", "B", "B", "B", "B", "B", "B", "Sc", "Sc", "Sc", "Al", "Al", "Al", "Al", "Al", "Ru", "Ru", "Ru", "Ru", "Ru", "Al", "Al", "Al", "Al", "Al", "Ru", "Ru", "Ru", "Ru", "Ru", "Al", "Al", "Al", "Al", "Al", "Ru", "Ru", "Ru", "Ru", "Ru", "Al", "Al", "Al", "Al", "Al", "Ru", "Ru", "Ru", "Ru", "Ru"], "positions_angstrom": [[-5.83, 0.154, 5.5], [-1.114, 0.154, 5.5], [-7.409, -4.288, 5.5], [-4.944, -1.1, 5.5], [-3.365, 3.343, 5.5], [-6.524, -5.542, 5.5], [-5.16, -3.641, 5.827], [-3.581, 0.801, 5.827], [-9.875, -3.641, 5.827], [-3.94, -1.686, 6.68], [-2.361, 2.756, 6.68], [-5.52, -6.129, 6.68], [-2.909, -3.146, 6.68], [-1.33, 1.297, 6.68], [-7.624, -3.146, 6.68], [-1.617, -1.14, 7.423], [-7.911, -5.583, 7.423], [-6.332, -1.14, 7.423], [-4.968, 0.918, 8.109], [-8.127, -7.968, 8.109], [-6.547, -3.525, 8.109], [-3.935, -0.544, 8.108], [-10.23, -4.987, 8.108], [-5.515, -4.987, 8.108], [-4.204, -2.967, 8.812], [-2.625, 1.475, 8.812], [-8.919, -2.967, 8.812], [-2.895, -0.935, 9.543], [-9.18, -5.388, 9.56], [-7.617, -0.945, 9.538], [-4.992, 2.039, 9.558], [-8.144, -6.86, 9.544], [-6.578, -2.416, 9.54], [-0.543, -0.396, 10.248], [-6.843, -4.839, 10.262], [-5.264, -0.384, 10.222], [-5.545, -2.783, 10.957], [-3.981, 1.656, 10.982], [-7.113, -7.235, 10.957], [-4.471, -4.274, 10.941], [-2.895, 0.172, 10.96], [-9.179, -4.293, 10.978], [-3.195, -2.243, 11.759], [-1.619, 2.183, 11.815], [-7.894, -2.274, 11.818], [-1.858, -0.224, 12.328], [-8.124, -4.738, 12.501], [-6.58, -0.294, 12.293], [-4.083, 2.8, 12.544], [-7.168, -6.128, 12.372], [-5.595, -1.633, 12.304], [-5.77, -4.092, 12.935], [-4.225, 0.356, 12.931], [-10.484, -4.065, 12.909], [-8.898, -1.56, 14.951], [-7.912, 1.332, 15.135], [-9.926, -4.05, 15.314], [-13.896, -2.249, 14.788], [-15.009, -5.008, 15.26], [-10.58, 0.764, 14.839], [-6.462, -0.965, 14.372], [-11.408, -1.748, 14.41], [-12.611, -4.538, 14.507], [-13.294, -7.061, 14.88], [-11.018, -0.532, 17.023], [-10.055, 2.16, 16.984], [-11.963, -3.176, 16.951], [-12.926, -5.798, 17.057], [-13.854, -8.518, 17.005], [-8.505, -0.087, 17.039], [-15.428, -6.305, 17.18], [-9.448, -2.693, 17.155], [-10.407, -5.447, 17.106], [-14.46, -3.57, 17.074], [-8.969, -1.402, 19.197], [-8.021, 1.264, 19.197], [-9.917, -4.067, 19.197], [-14.0, -2.29, 19.197], [-14.947, -4.956, 19.197], [-10.537, 0.819, 19.197], [-6.454, -0.958, 19.197], [-11.484, -1.846, 19.197], [-12.432, -4.512, 19.197], [-13.38, -7.177, 19.197], [-11.01, -0.513, 21.302], [-10.063, 2.152, 21.302], [-11.958, -3.179, 21.302], [-12.906, -5.844, 21.302], [-13.854, -8.51, 21.302], [-8.495, -0.069, 21.302], [-15.421, -6.289, 21.302], [-9.443, -2.735, 21.302], [-10.39, -5.4, 21.302], [-14.474, -3.623, 21.302]]}, "structure_relaxed_by_DFT": {"cell_angstrom": [[-3.136, 4.443, 0.0], [-7.874, -8.885, 0.0], [0.0, 0.0, 26.802]], "elements": ["B", "B", "B", "B", "B", "B", "Sc", "Sc", "Sc", "B", "B", "B", "B", "B", "B", "Sc", "Sc", "Sc", "B", "B", "B", "B", "B", "B", "Sc", "Sc", "Sc", "B", "B", "B", "B", "B", "B", "Sc", "Sc", "Sc", "B", "B", "B", "B", "B", "B", "Sc", "Sc", "Sc", "B", "B", "B", "B", "B", "B", "Sc", "Sc", "Sc", "Al", "Al", "Al", "Al", "Al", "Ru", "Ru", "Ru", "Ru", "Ru", "Al", "Al", "Al", "Al", "Al", "Ru", "Ru", "Ru", "Ru", "Ru", "Al", "Al", "Al", "Al", "Al", "Ru", "Ru", "Ru", "Ru", "Ru", "Al", "Al", "Al", "Al", "Al", "Ru", "Ru", "Ru", "Ru", "Ru"], "positions_angstrom": [[-5.83, 0.154, 5.5], [-1.114, 0.154, 5.5], [-7.409, -4.288, 5.5], [-4.944, -1.1, 5.5], [-3.365, 3.343, 5.5], [-6.524, -5.542, 5.5], [-5.16, -3.641, 5.827], [-3.581, 0.801, 5.827], [-9.875, -3.641, 5.827], [-3.94, -1.686, 6.68], [-2.361, 2.756, 6.68], [-5.52, -6.129, 6.68], [-2.909, -3.146, 6.68], [-1.33, 1.297, 6.68], [-7.624, -3.146, 6.68], [-1.617, -1.14, 7.423], [-7.911, -5.583, 7.423], [-6.332, -1.14, 7.423], [-4.968, 0.918, 8.109], [-8.127, -7.968, 8.109], [-6.547, -3.525, 8.109], [-3.935, -0.544, 8.108], [-10.23, -4.987, 8.108], [-5.515, -4.987, 8.108], [-4.204, -2.967, 8.812], [-2.625, 1.475, 8.812], [-8.919, -2.967, 8.812], [-2.899, -0.935, 9.535], [-9.189, -5.39, 9.543], [-7.614, -0.941, 9.518], [-4.998, 2.033, 9.54], [-8.145, -6.862, 9.524], [-6.582, -2.424, 9.528], [-0.539, -0.396, 10.238], [-6.843, -4.841, 10.256], [-5.263, -0.392, 10.227], [-5.538, -2.798, 10.96], [-3.987, 1.644, 10.984], [-7.115, -7.242, 10.952], [-4.484, -4.277, 10.934], [-2.904, 0.172, 10.962], [-9.184, -4.284, 10.969], [-3.186, -2.246, 11.79], [-1.607, 2.191, 11.791], [-7.881, -2.281, 11.812], [-1.85, -0.217, 12.292], [-8.12, -4.709, 12.429], [-6.58, -0.295, 12.249], [-4.014, 2.822, 12.437], [-7.178, -6.117, 12.335], [-5.575, -1.634, 12.285], [-5.737, -4.112, 12.939], [-4.226, 0.384, 12.95], [-10.476, -4.063, 12.908], [-8.848, -1.545, 14.988], [-7.913, 1.38, 15.162], [-9.979, -3.965, 15.354], [-13.819, -2.262, 14.798], [-15.045, -4.934, 15.313], [-10.607, 0.762, 14.844], [-6.489, -0.862, 14.328], [-11.335, -1.712, 14.376], [-12.653, -4.561, 14.447], [-13.26, -7.002, 14.954], [-11.029, -0.481, 17.067], [-10.031, 2.192, 17.004], [-11.948, -3.137, 17.008], [-12.928, -5.748, 17.117], [-13.86, -8.48, 17.052], [-8.524, -0.046, 17.053], [-15.402, -6.276, 17.204], [-9.422, -2.645, 17.185], [-10.4, -5.426, 17.11], [-14.46, -3.525, 17.106], [-8.965, -1.357, 19.207], [-8.017, 1.308, 19.207], [-9.913, -4.022, 19.207], [-13.996, -2.246, 19.207], [-14.944, -4.911, 19.207], [-10.533, 0.864, 19.207], [-6.45, -0.913, 19.207], [-11.48, -1.801, 19.207], [-12.428, -4.467, 19.207], [-13.376, -7.132, 19.207], [-11.007, -0.468, 21.312], [-10.059, 2.197, 21.312], [-11.954, -3.134, 21.312], [-12.902, -5.8, 21.312], [-13.85, -8.465, 21.312], [-8.491, -0.024, 21.312], [-15.417, -6.244, 21.312], [-9.439, -2.69, 21.312], [-10.386, -5.355, 21.312], [-14.47, -3.578, 21.312]]}, "run_times": ["search of a film's placings with PET-MAD (94 atoms): 55 s on 16 vCPUs (AMD EPYC).", "r²SCAN+rVV10 relaxation of a slab, 5 runs (40 to 94 atoms): 32 to 687 s each on 16 vCPUs (AMD EPYC, Intel Xeon)."]}